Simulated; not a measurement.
{"formula": "Mn4Co5Ga", "space_group": "P4/mmm", "property": "plasma frequency and Fermi velocity", "method": {"name": "r²SCAN", "program": "The DFT code and BoltzTraP2 26.3.1", "known_error": "In our tests on 28 metals, its plasma frequencies missed the measured ones by 13% in the median and were mostly too high, most of all in the magnets Fe and FeSn, at 1.7 and 2.6 times the measured."}, "notes": ["BoltzTraP2 interpolated the bands from 1625 irreducible k-points. The sums over the Fermi surface are at 300 K, without spin–orbit coupling. The plasma frequency is Drude's, unscreened. All electrons are taken to have one mean free path λ, which isn't calculated. Correlations that make electrons heavier are left out.", "These are the figures of the magnetic order that is given, and can change much with that order.", "The remaining notes are on the crystal's structure and ground state.", "r²SCAN puts the magnetic metals Cr, Fe and Co too low in energy beside many of their compounds, so one that has been made can seem unstable, most of all where that element is among its competing phases.", "r²SCAN can give a metal moments that are too large, or that the real one lacks, and can choose the wrong order.", "r²SCAN's large moments on Mn made several metals' volumes over 5% too large in our tests."], "values": {"plasma_frequency_eV": 3.13, "rms_fermi_velocity_1e5_m_per_s": 2.65, "resistivity_times_mean_free_path_1e-16_ohm_m2": 15.6, "lowest_plasma_frequency_eV": 0.3, "highest_plasma_frequency_eV": 3.83, "resistivity_times_mean_free_path_along_best_axis_1e-16_ohm_m2": 10.4, "resistivity_times_mean_free_path_along_worst_axis_1e-16_ohm_m2": null}, "structure": {"cell": {"a": 2.862, "c": 14.148}, "sites": [["Mn", "2g", 0, 0, 0.0998], ["Mn", "2g", 0, 0, 0.2993], ["Co", "1c", 0.5, 0.5, 0], ["Co", "2h", 0.5, 0.5, 0.1993], ["Co", "2h", 0.5, 0.5, 0.4002], ["Ga", "1b", 0, 0, 0.5]], "relaxed_in": "r²SCAN", "starting_structure": "a calculated one from the Alexandria database"}, "ground_state": {"method": "r²SCAN", "program": "dft", "energy_above_hull_meV_per_atom": 60, "magnetic_order": "antiferromagnetic"}, "notes_on_the_results": {"notes": ["The plasma frequency is 3.83 eV in the ab plane and 0.30 along c, with a root mean square of 3.13.", "The resistivity times λ is 10.4 × 10⁻¹⁶ Ω m² in the ab plane and 1200 along c, with a harmonic mean of 15.6. A product of over 999 isn't given as a value, since it is only rough, and the k-mesh's noise can make it far too low."]}, "run_times": {"this_property": ["r²SCAN single point with band energies, 20 runs (20 atoms, 392 k-points, spin-polarised): from 21 s (bands at 55 k-points) to 60 s (bands at 271 k-points) on 16 vCPUs (AMD EPYC), summing to 16 min.", "BoltzTraP2, band interpolation and Boltzmann transport, 5 runs (20 atoms, 26 bands): from 4 s (126 irreducible k-points) to 27 s (1,625 irreducible k-points) on 4 vCPUs (AMD EPYC), summing to 51 s.", "Together these used 4.2 vCPU-hours."]}}